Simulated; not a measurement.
{"formula": "Hf2ZrGeO8", "space_group": "I-42m", "property": "Seebeck coefficient against doping and temperature", "of": {"carriers": "electrons"}, "method": {"name": "Boltzmann equation at a constant relaxation time, on r²SCAN's bands with spin–orbit coupling", "program": "The DFT code and BoltzTraP2 26.3.1", "known_error": "In our only tests with gaps over 1 eV in r²SCAN, on three oxides and TiCoSb, whose gaps reach 2.2 eV, it fell short of all 14 measured coefficients, typically by a third."}, "notes": ["BoltzTraP2 interpolated the bands from 88 k-points that symmetry leaves distinct, and misses further points near the edges by about 1 meV.", "Each mass is that of one parabolic band with as many electrons and the same conductivity or Seebeck coefficient.", "The values without an axis are for grains of all orientations side by side.", "While one sign of carrier conducts, the coefficient depends on how the relaxation time changes with energy, and not on its length. The second set of values has scattering in proportion to the density of states, which in doped crystals missed measurements by more, nearly always falling short, and sometimes had the wrong sign.", "Doping only moves the Fermi level in the static crystal's bands, which is crude at 10²¹ per cm³. Phonon drag and polarons are left out, and whether the crystal can be so doped or so heated isn't calculated.", "The remaining notes are on the crystal's structure and ground state.", "The gap in r²SCAN is typically 20 to 30% too narrow, by our tests."], "caution": "Some of these results are doubtful; see the notes after them.", "values": {"net_doping_per_cm3": [1e+18, 1e+19, 1e+20, 1e+21], "seebeck_coefficient_microvolt_per_K": {"300 K": [-743, -545, -350, -169], "600 K": [-805, -606, -408, -209], "900 K": [-834, -636, -437, -238]}, "seebeck_coefficient_with_scattering_by_density_of_states_microvolt_per_K": {"300 K": [-633, -435, -242, -82], "600 K": [-748, -550, -352, -163], "900 K": [-808, -610, -413, -220]}, "seebeck_coefficient_by_axis_microvolt_per_K": {"a": {"300 K": [-746, -548, -353, -170], "600 K": [-804, -605, -407, -207], "900 K": [-827, -629, -431, -230]}, "c": {"300 K": [-725, -527, -334, -167], "600 K": [-811, -613, -415, -219], "900 K": [-866, -668, -470, -275]}}, "conductivity_over_relaxation_time_1e18_per_ohm_m_s": {"300 K": [0.0057, 0.056, 0.55, 4.6], "600 K": [0.0032, 0.032, 0.32, 2.9], "900 K": [0.0023, 0.023, 0.23, 2.1]}, "conductivity_over_relaxation_time_by_axis_1e18_per_ohm_m_s": {"a": {"300 K": [0.0071, 0.071, 0.7, 5.9], "600 K": [0.0041, 0.041, 0.41, 3.7], "900 K": [0.0029, 0.029, 0.29, 2.7]}, "c": {"300 K": [0.0027, 0.027, 0.26, 2.0], "600 K": [0.0015, 0.015, 0.15, 1.3], "900 K": [0.0011, 0.011, 0.11, 1.1]}}, "fermi_level_above_the_conduction_band_bottom_eV": {"300 K": [-0.16, -0.1, -0.04, 0.03], "600 K": [-0.39, -0.27, -0.15, -0.02], "900 K": [-0.63, -0.45, -0.27, -0.08]}, "conductivity_mass_in_electron_masses": {"300 K": [5.0, 5.0, 5.1, 6.1], "600 K": [8.7, 8.7, 8.8, 9.6], "900 K": [12, 12, 12, 13]}, "seebeck_mass_in_electron_masses": {"300 K": [6.9, 6.9, 7.0, 7.3], "600 K": [5.6, 5.6, 5.5, 5.2], "900 K": [4.7, 4.7, 4.6, 4.4]}, "highest_power_factor_over_relaxation_time_1e10_W_per_m_K2_s": {"300 K": 13, "600 K": 13, "900 K": 12}, "doping_at_that_power_factor_per_cm3": {"300 K": 1e+21, "600 K": 1e+21, "900 K": 1e+21}, "seebeck_coefficient_at_that_power_factor_microvolt_per_K": {"300 K": -172, "600 K": -209, "900 K": -238}, "gap_of_these_bands_eV": 4.81}, "structure": {"cell": {"a": 4.993, "c": 10.47}, "sites": [["Hf", "4d", 0, 0.5, 0.25], ["Zr", "2a", 0, 0, 0], ["Ge", "2b", 0, 0, 0.5], ["O", "8i", 0.1974, 0.1974, 0.1604], ["O", "8i", 0.2137, 0.2137, 0.4108]], "relaxed_in": "r²SCAN", "starting_structure": "a calculated one, made by putting other elements into a structure from the Materials Project or the Crystallography Open Database and relaxing it with the learned potential PET-OMat"}, "ground_state": {"method": "r²SCAN", "program": "dft", "energy_above_hull_meV_per_atom": 11, "magnetic_order": "none"}, "notes_on_the_results": {"notes": ["The bands have a gap of 4.81 eV, against a gap of 4.82 eV without spin–orbit coupling.", "Within 0.3 eV of their bottom, the conduction bands have minima at a point near k = (0.49, 0, 0.01) (4 valleys, in one spin–orbit branch) and at a point near k = (0.52, 0, 0) (4 valleys, in one spin–orbit branch, 0.03 eV higher). Here k is in the reciprocal axes of the conventional cell. Valleys with a barrier of under 15 meV between them count as one. Where the coupling parts the spins, a valley that is named for a point may lie beside it.", "The highest power factor is sought among the dopings of 10¹⁷ to 10²¹ per cm³ that give the coefficient the carriers' own sign, and leave the Fermi level within 0.5 eV of the gap. At 600 and 900 K it is still rising at one of those limits."]}, "run_times": {"this_property": ["r²SCAN+SOC single point with band energies, 2 runs (12 atoms, 75 k-points): 12 s (bands at 38 k-points) and 17 s (bands at 86 k-points) on 16 vCPUs (AMD EPYC).", "BoltzTraP2, band interpolation and Boltzmann transport (12 atoms, 22 bands, 88 irreducible k-points): 13 s on 4 vCPUs (AMD EPYC).", "BoltzTraP2, band interpolation and search for valleys (12 atoms, 22 bands, 88 irreducible k-points): 3 s on 4 vCPUs (AMD EPYC).", "Together these used 8.8 vCPU-minutes."]}}